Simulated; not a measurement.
{"formula": "CuInSb2S5", "space_group": "Cmc2_1", "property": "elastic stiffness", "method": {"name": "r²SCAN, from the stresses under small strains with the atoms relaxed, at 0 K", "program": "dft", "known_error": "In our tests of r²SCAN on semiconductors and insulators without moments, the bulk modulus was typically 6% from the measured one (167 crystals), and the shear modulus 4%, mostly too high (57)."}, "notes": ["The values leave out spin–orbit coupling.", "The remaining notes are on the crystal's structure and ground state.", "r²SCAN puts Cu's and Ag's filled d levels too high, so such a compound's gap is typically 0.6 to 1.1 eV too narrow, and can close."], "caution": "Some of these results are doubtful; see the notes after them.", "structure": {"cell": {"a": 3.748, "b": 17.716, "c": 12.089}, "sites": [["Cu", "4a", 0, 0.0635, 0], ["In", "4a", 0, 0.2774, 0.4442], ["Sb", "4a", 0, 0.3991, 0.2075], ["Sb", "4a", 0, 0.406, 0.8001], ["S", "4a", 0, 0.0042, 0.1671], ["S", "4a", 0, 0.1325, 0.4392], ["S", "4a", 0, 0.1854, 0.0698], ["S", "4a", 0, 0.2032, 0.7824], ["S", "4a", 0, 0.4647, 0.3965]], "relaxed_in": "r²SCAN", "starting_structure": "a calculated one from the Alexandria database"}, "values": {"bulk_modulus_GPa": null, "shear_modulus_GPa": null, "young_modulus_GPa": null, "poisson_ratio": null, "elastically_stable": null, "elastic_constants_GPa": null, "density_g_per_cm3": 4.82}, "ground_state": {"method": "r²SCAN", "program": "dft", "energy_above_hull_meV_per_atom": 74, "magnetic_order": "none"}, "notes_on_the_results": {"notes": ["A strain of about 1% moves atoms by up to 0.45 Å, too far for the stresses to be taken as linear in it, so there are no reliable elastic constants. The crystal is very soft along that motion, or unstable. Atoms of the site S3, counting that element's sites in the structure's order, move furthest, one of them roughly along a, under the strain ε₃ = +1%, ε₆ = −1.5% (x along a and y in the plane of a and b).", "A linear fit to the stresses all the same gives, in GPa, C₁₁ = 130, C₁₂ = 12.1, C₁₃ = 25.3, C₂₂ = 59.2, C₂₃ = 17.0, C₃₃ = 54.9, C₄₄ = 25.0, C₅₅ = −41.8, C₆₆ = −51.5 (atoms relaxed under strains of about 1%, x along a and y in the plane of a and b). By those the crystal would be mechanically unstable, but such a fit can't show that it is. These numbers may be far off, and don't count as results."]}, "run_times": {"this_property": ["r²SCAN relaxation in a fixed cell for the elastic constants, 6 runs (18 atoms, 144 k-points): from 89 s (7 steps) to 3.7 min (12 steps) on 16 vCPUs, summing to 16 min."]}}